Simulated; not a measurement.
{"formula": "In3AsS3", "space_group": "Cm", "property": "piezoelectric response", "method": {"name": "r²SCAN+rVV10, from the Berry phases and stresses of strained cells, the Born charges and the vibrations at Γ, at 0 K, with the response to a field in r²SCAN", "program": "dft", "known_error": "In our tests of r²SCAN on three crystals like wurtzite, d₃₃ was 2 to 20% from the measured one, and a soft crystal's coefficients, or those whose electrons' and atoms' parts largely cancel, can be much further off."}, "notes": ["The coefficients are the independent ones of one domain, in Voigt's notation, with x along a and y in the plane of a and b. e is for a held strain, and d for a free crystal."], "caution": "Some of these results are doubtful; see the notes after them.", "values": {"largest_longitudinal_e_C_per_m2": null, "largest_longitudinal_d_pC_per_N": null, "largest_shear_d_pC_per_N": null, "size_of_hydrostatic_d_pC_per_N": null, "largest_longitudinal_g_mV_m_per_N": null, "largest_thickness_coupling_k2_percent": null, "largest_shear_thickness_coupling_k2_percent": null, "largest_clamped_film_e31f_C_per_m2": null, "largest_harvesting_figure_GPa": null, "e_C_per_m2": null, "d_pC_per_N": null}, "structure": {"cell": {"a": 13.635, "b": 4.058, "c": 7.06, "beta": 101.59}, "sites": [["In", "2a", 0, 0, 0], ["In", "2a", 0.2192, 0, 0.7627], ["In", "2a", 0.4801, 0, 0.4857], ["As", "2a", 0.4142, 0, 0.8036], ["S", "2a", 0.1797, 0, 0.0798], ["S", "2a", 0.6669, 0, 0.5459], ["S", "2a", 0.917, 0, 0.2902]], "relaxed_in": "r²SCAN+rVV10", "starting_structure": "a calculated one, made by putting other elements into a structure from the Materials Project or the Crystallography Open Database and relaxing it with the learned potential PET-OMat"}, "ground_state": {"method": "r²SCAN+rVV10", "program": "dft", "energy_above_hull_meV_per_atom": 73, "magnetic_order": "none"}, "notes_on_the_results": {"notes": ["The numbers that follow are only as calculated, and are too unsure to count as results. A small error in the forces would change the coefficients e by more than a quarter, mostly through the vibration at 30 cm⁻¹. That vibration's kinetic energy is 44% In, 43% S and 13% As.", "Piezoelectric stress coefficients, with x along a and y in the plane of a and b: e₁₁ = 0.19, e₁₂ = 0.04, e₁₃ = −0.07, e₁₅ = 0.11, e₂₄ = 0.35, e₂₆ = 0.06, e₃₁ = 0.10, e₃₂ = −0.04, e₃₃ = 0.05 and e₃₅ = −0.06 C/m².", "Elastic constants, with the atoms free and no field: C₁₁ = 61.7, C₁₂ = 12.2, C₁₃ = 17.2, C₂₂ = 77.8, C₂₃ = 23.1, C₃₃ = 55.7, C₄₄ = 19.2, C₅₅ = 10.8, C₆₆ = 10.7, C₁₅ = 0.3, C₂₅ = 1.0, C₃₅ = −12.0 and C₄₆ = 3.7 GPa.", "The longitudinal e is largest in size along (x, y, z) = (0.13, 0.81, 0.57), at +0.26 C/m². Of that, +0.71 comes from the electrons with the atoms held, and −0.45 from the atoms' shifts, to which the vibration at 216 cm⁻¹ (64% As and 35% In, by kinetic energy) gives −0.26.", "A plate's most nearly longitudinal thickness vibration has a coupling k² of up to 1.2%, with the plate's normal along (x, y, z) = (0.90, 0.00, 0.43). Along it, the static permittivity with the cell held is 9.5, and the stiffness against stretching is 52 GPa. A shear thickness vibration's k² is too unsure to count as a result, since a small error in the forces would change it by more than a quarter.", "A clamped film's transverse coefficient e₃₁,f is too unsure to count as a result, since a small error in the forces would change it by more than a quarter.", "The strain coefficients d are too unsure to count one by one, since together they would change by more than a quarter with C₁₁, C₂₂, … C₆₆ each 1 GPa stiffer and the vibrations stiffer by their likely error. Most of that change comes from the vibrations, the lowest of which is at 30 cm⁻¹. So stiffened, the largest longitudinal d would be 5.0 pC/N and the largest shear coefficient would be 10.2 pC/N. A plate's largest voltage coefficient g is less sensitive, and is 64.3 mV m/N in size, with the field along (x, y, z) = (0.92, 0.00, 0.38). The hydrostatic coefficient, which is the polarisation that an equal pressure on all sides gives, is less sensitive, and is 3.1 pC/N in size.", "Those oversensitive figures came out as follows: the shear k² 3.2%, e₃₁,f 0.33 C/m², e₃₁,f²/ε 0.8 GPa, the largest longitudinal d 7.1 pC/N and the largest shear coefficient 18.4 pC/N.", "The electrons' and the atoms' parts largely cancel, so e and the figures that follow from it are rough.", "The remaining notes are on the crystal's structure and ground state.", "At its size, the gap in r²SCAN+rVV10 is typically 20 to 40% too narrow, by our tests, and can be under half the real one."]}, "run_times": {"this_property": ["r²SCAN+rVV10 finite-difference Γ-point phonons with their ground state, 2 runs (7 atoms): 93 s (128 k-points) and 3.3 min (432 k-points) on 16 vCPUs (AMD EPYC).", "r²SCAN DFPT permittivity and Born charges with their ground state (7 atoms, 128 k-points, further k-points of its own for the field's response): 1.7 min on 16 vCPUs (AMD EPYC).", "r²SCAN+rVV10 single point with Berry-phase polarisation, 9 runs (7 atoms, 847 k-points): 40 to 84 s each on 16 vCPUs (AMD EPYC), summing to 9.3 min.", "Together these used 4.2 vCPU-hours."]}}